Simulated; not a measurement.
{"formula": "Ni3ZrS3", "space_group": "R-3", "property": "electric field gradients and quadrupole couplings", "method": {"name": "r²SCAN", "program": "our DFT code", "known_error": "In our tests on 74 crystals, none a known magnet or with a U, 83 quadrupole couplings lay typically 10% from the measured ones, but small ones can be far off, and in four salts with nearly degenerate d orbitals Fe's Mössbauer splittings were mostly 1.6 to 3 times too large."}, "notes": ["The gradients are for atoms at rest. Vzz is the tensor's principal value of largest size. A coupling is the size of eQVzz/h, for the isotope's tabulated quadrupole moment Q (Stone, IAEA, INDC(NDS)-0833, 2021).", "The gradient at Ni is less sure than the known error says. In our repeats of gradients over 0.3 × 10²¹ V/m² that passed our other checks, our DFT code's and VASP's sizes differed by over a quarter at 17 of 48 sites of Ni and 12 of 44 of Ir, against 4% of all others.", "The gradients are those of the magnetic state, whose order, uneven filling of the orbitals or slight distortion can give a site a gradient or an asymmetry that the structure's symmetry forbids. Where it makes a site's atoms differ, the largest is given. An NQR line leaves out the hyperfine field of that order, which would split it.", "The remaining notes are on the crystal's structure and ground state.", "r²SCAN can give a metal moments that are too large, or that the real one lacks, and can choose the wrong order."], "caution": "Some of these results are doubtful; see the notes after them.", "structure": {"cell": {"a": 6.303, "c": 18.167}, "sites": [["Ni", "18f", 0.0029, 0.347, 0.3772], ["Zr", "6c", 0, 0, 0.1669], ["S", "18f", 0.0012, 0.3252, 0.5836]], "relaxed_in": "r²SCAN", "starting_structure": "a calculated one from the Alexandria database"}, "values": {"sites": {"Ni": {"Vzz_1e21_V_per_m2": 3.95, "asymmetry": 0.08, "isotope": "61Ni", "quadrupole_coupling_size_MHz": 15.5, "highest_NQR_line_MHz": 7.75}, "Zr": {"Vzz_1e21_V_per_m2": 0.59, "asymmetry": 0.0, "isotope": "91Zr", "quadrupole_coupling_size_MHz": 2.52, "highest_NQR_line_MHz": 0.757}, "S": {"Vzz_1e21_V_per_m2": -1.45, "asymmetry": 0.29, "Vzz_axis": "at 39° to its shortest bond (to Ni)", "isotope": "33S", "quadrupole_coupling_size_MHz": 2.44, "highest_NQR_line_MHz": 1.24}}}, "ground_state": {"method": "r²SCAN", "program": "our DFT code", "energy_above_hull_meV_per_atom": 72, "magnetic_order": "antiferromagnetic"}, "notes_on_the_results": {"notes": ["By Löwdin's projections, S's p orbital along the axis of Vzz holds 1.59 electrons, and the two across it 1.55 each on average. These counts move charge from anions to cations, so they compare only between sites with like neighbours, and to about 0.03 electron. In our tests an imbalance of under 0.2 electron followed the gradient poorly.", "At Ni and Zr, a coarser mesh of k-points may change the gradient by up to a quarter, or by 0.04 × 10²¹ V/m² where it is small."]}, "run_times": {"this_property": ["Our DFT code, r²SCAN single point with electric field gradients, 2 runs (28 atoms, spin-polarised): 40 s (196 k-points) and 43 s (256 k-points) on 16 vCPUs.", "Our DFT code, r²SCAN single point (28 atoms, 256 k-points, spin-polarised): 64 s on 16 vCPUs (Intel Xeon).", "Together these used 39 vCPU-minutes."]}}